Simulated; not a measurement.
{"defect": "interstitial H", "place": "4.4 Å into the amorphous Al₂O₃ from interface 1, the upper cation-terminated (001) face of In₀.₅Ga₀.₅As under Al₂O₃", "stack": "Al₂O₃ on cation-terminated In₀.₅Ga₀.₅As(001)", "series": ["interstitial H in a stack of Al₂O₃ on cation-terminated In₀.₅Ga₀.₅As(001), by its depth at interface 2, the lower cation-terminated (001) face of In₀.₅Ga₀.₅As under Al₂O₃"], "model": "The clean cell has 262 atoms and is 11.8 × 11.7 Å in the plane. It repeats 19 Å of In₀.₅Ga₀.₅As and 13 Å of amorphous Al₂O₃, with no vacuum. The cell is a periodic stack of 19 Å of In₀.₅Ga₀.₅As(001), at its own r²SCAN lattice in the plane, and 13 Å of amorphous Al₂O₃, of about 3.2 g/cm³. The alloy is ordered, with In and Ga in alternate planes that are normal to the interface. The channel's two faces have 19 In–O, 14 Ga–O and 2 Ga–H bonds. The film has just enough oxygen to close every shell. The learned potentials NEP89 and PET-MAD melted the film and cooled it over about 140 ps, with restraints that kept the faces' chosen bonds, the layers and a small dipole, and kept it from crystallising. It was chosen from several such quenches for a clean gap and a weak field in the channel, in r²SCAN. r²SCAN made and undid 12 defects in it, to let it settle, and relaxed its atoms and its period. A real interface has many local structures, and this is only one model. The disorder of so small a cell leaves a built-in field of about 0.5 V/nm in the film, in HSE06, which shifts its levels with depth.", "method": "Plane-wave PAW DFT in our DFT code, with waves that fade out about a cutoff of 510 eV and end at 561, the one k-point (¼, ¼, ¼) and 0.01 eV of Gaussian smearing. The meta-GGA r²SCAN and the screened hybrid HSE06 each relaxed all the atoms, at a fixed lattice. The learned potential PET-MAD, which knows no charge, relaxed 66 starts near this site and proposed 28 forms. Rough neutral single points, and then the relaxed states' orbitals, suggested which charges could be stable with the Fermi level between about -1.6 and 2.5 eV on HSE06's scale below. No charge past ±4 was tried, nor past ±2 in a cell that differs from the clean one only by an O atom or an added H. r²SCAN relaxed the likeliest forms, and some that were built by rule, with the charge +1, 0 or −1. In each charge that it held, it also relaxed any new form among the lowest two that another learned potential found from those forms and 32 or more distortions. That search had two rounds, whose starts and forms are counted together, repeats included. The second had more and other distortions, and handed up to twice as many forms to r²SCAN. HSE06 relaxed the lowest of them and further starts, with the charge +1, 0 or −1. Each charge's lowest state was then solved again, in every functional, with a free spin and a search for lower electronic states. A charge counts only if it stays at the defect. Its periodic images are removed by this study's own solution of Komsa and Pasquarello's model, with a Gaussian charge and a fitted dipole between layers of calculated permittivity, lined up at the far atoms. As a check, HSE06 relaxed each state again in a cell of twice the area, without that search. A layer's band edges are calculated apart, in the same functional on a k-mesh, and lined up by the potential at its inner atoms. They are the bulk material's, and lack a thin layer's confinement, though a monolayer's are those of the lone sheet. A crystal's have r²SCAN's shift from spin–orbit coupling, which nothing else has, and a glass's lie in the tails of its bands. No energy has vibrations or temperature.", "known_errors": "Against 10 measured levels of dangling bonds at Si and SiC under SiO₂, HSE06 was 0.58 eV off on average (28% of the gap). That failed our check, as it did no better between like cases than predicting no change. On Si its +1/0 levels were on average 0.31 eV too low (28%), and its 0/−1 levels 0.13 eV too high (12%). On SiC those of a C adatom over a second-layer C, which may not be the measured centre, were 2.01 eV too high (62%). Against 46 measured levels of main-group defects in bulk crystals, placed in the middle of such stacks' channels, HSE06 gave a value for 43, and was 0.13 eV off on average (7% of the gap). That missed our marks, but beat predicting no change between like cases. Against 24 measured levels of transition metals placed likewise, HSE06 was 0.18 eV off on average (13% of the gap). That passed our check. Against 9 measured levels in insulators, which are less surely assigned, HSE06 gave a value for 7, and was 0.54 eV off on average (8% of the insulator's calculated gap), mostly too low. That missed our marks, but beat predicting no change between like cases. Against 36 measured valence offsets at insulators, HSE06 was 0.73 eV off on average (36% of their size), mostly too low. That missed our marks, but beat predicting no change between like cases. HSE06's isotropic hyperfine couplings were a median of 22% from 9 measured ones. That missed our marks, but beat predicting no change between like cases. This stack's HSE06 barrier for holes from In₀.₅Ga₀.₅As into amorphous Al₂O₃, as a mean over its interfaces, is 0.50 eV (19%) under one laboratory's measurement. This stack's HSE06 barrier for electrons from the valence edge of In₀.₅Ga₀.₅As into amorphous Al₂O₃, as a mean over its interfaces, is 0.08 eV (2%) under the median of 2 laboratories' measurements. A 4×4 k-mesh moved r²SCAN's formation energies of seven defects by up to 0.03 eV (about 1%) in a stack on Si that is 12 Å wide, and a Si vacancy's by 0.18 eV (about 5%) in one of 11 Å. The search for forms had one round unless the method says two, and it can miss a lower one, above all in a glass. After one round, a harder search put some charge over 0.1 eV lower in r²SCAN in 18 of 70 random defects, by 0.55 eV on average (19% of those formation energies) and up to 1.3. After two, a third round did so in 8 of 50 others, by 0.47 eV on average (23% of those formation energies) and up to 1.0. A state with fewer than two unpaired electrons had our DFT code's light search for lower electronic states, and its standard one lowered none of 180 such states. In 139 defects, VASP's r²SCAN levels on the same structures differed by 0.02 eV on average (0.8% of the first layer's HSE06 gap).", "notes": ["In a cell of twice the area, charge +1 relaxed to other bonds, which is part of its change there.", "The defect may have further levels in its own layer's wider gap, since a charge whose orbital lies in the bands of In₀.₅Ga₀.₅As can't be kept on it here.", "In charge +1 it lies 6.0 Å into the amorphous Al₂O₃ from interface 1, the upper cation-terminated (001) face of In₀.₅Ga₀.₅As under Al₂O₃.", "At a level outside the gap of In₀.₅Ga₀.₅As, one of the two charges would in time give its carrier to those bands. It stays at the defect here, since this thin cell's gap is wider or its own atoms hold it."], "conventions": "Edges, levels and orbitals count from each functional's own valence edge of In₀.₅Ga₀.₅As, where that layer comes nearest to the defect. A formation energy has the Fermi level there, and exchanges atoms with H₂ molecules. Atoms keep their numbers in the clean stack. The near atoms' places count from the defect's centre, with z across the layers. Each is at its periodic image nearest that, so a bond may cross the cell's edge. An IAO charge is an atom's charge in our DFT code's intrinsic atomic orbitals. A distortion includes any shift of whole layers against each other, which so small a cell can exaggerate.", "band_edges_eV": {"HSE06": {"In₀.₅Ga₀.₅As": {"valence": 0.0, "conduction": 0.52}, "amorphous Al₂O₃": {"valence": -2.17, "conduction": 3.27}}, "HISS": {"In₀.₅Ga₀.₅As": {"valence": 0.0, "conduction": 0.84}, "amorphous Al₂O₃": {"valence": -2.67, "conduction": 3.84}}, "TASK": {"In₀.₅Ga₀.₅As": {"valence": 0.0, "conduction": 0.83}, "amorphous Al₂O₃": {"valence": -1.7, "conduction": 4.42}}, "r²SCAN": {"In₀.₅Ga₀.₅As": {"valence": 0.0, "conduction": 0.19}, "amorphous Al₂O₃": {"valence": -1.55, "conduction": 2.82}}, "G₀W₀ from HSE06, in the bulk crystal, on HSE06's scale, with no like correction to the defect's levels": {"known_error": "G₀W₀'s edges aren't shown to be better than the hybrids'. It has no vertex terms or vibrations, its gap of Si is 1.41 eV, or 26% over the 1.12 measured at room temperature, and a start from r²SCAN made seven crystals' gaps 6 to 15% narrower.", "In₀.₅Ga₀.₅As": {"valence": -0.53, "conduction": 0.14}}}, "lowest held charges as the Fermi level rises through the gap of In₀.₅Ga₀.₅As": {"HSE06": ["+1"], "HISS": ["+1"], "TASK": ["+1"], "r²SCAN": ["+1"]}, "charge_transition_levels": [{"charges": "+1/0", "eV": {"HSE06": 3.76, "HISS": 3.9, "TASK": 3.5, "r²SCAN": 3.33}, "against In₀.₅Ga₀.₅As": {"over the conduction edge": ["HSE06", "HISS", "TASK", "r²SCAN"]}, "in_HSE06": {"both_charges_can_be_the_lowest": false, "mass_weighted_distortion_angstrom_root_u": 10.1, "note": "The two charges differ in their bonds, so the distortion and any relaxation energy include that rebonding, which may have a barrier.", "from the edges of In₀.₅Ga₀.₅As, eV": {"over_valence": 3.76, "under_conduction": -3.24}, "from the edges of amorphous Al₂O₃, eV": {"over_valence": 5.94, "under_conduction": -0.5}, "eV in a cell of twice the area": 3.8}}, {"charges": "+1/−1", "eV": {"HSE06": 1.53, "HISS": 1.67, "TASK": 1.3, "r²SCAN": 1.19}, "against In₀.₅Ga₀.₅As": {"over the conduction edge": ["HSE06", "HISS", "TASK", "r²SCAN"]}, "in_HSE06": {"both_charges_can_be_the_lowest": true, "mass_weighted_distortion_angstrom_root_u": 14.7, "note": "The two charges differ in their bonds, so the distortion and any relaxation energy include that rebonding, which may have a barrier.", "from the edges of In₀.₅Ga₀.₅As, eV": {"over_valence": 1.53, "under_conduction": -1.02}, "from the edges of amorphous Al₂O₃, eV": {"over_valence": 3.71, "under_conduction": 1.73}, "eV in a cell of twice the area": 1.56}}, {"charges": "0/−1", "eV": {"HSE06": -0.69, "HISS": -0.56, "TASK": -0.9, "r²SCAN": -0.96}, "against In₀.₅Ga₀.₅As": {"under the valence edge": ["HSE06", "HISS", "TASK", "r²SCAN"]}, "in_HSE06": {"both_charges_can_be_the_lowest": false, "mass_weighted_distortion_angstrom_root_u": 10.7, "note": "The two charges differ in their bonds, so the distortion and any relaxation energy include that rebonding, which may have a barrier.", "from the edges of In₀.₅Ga₀.₅As, eV": {"over_valence": -0.69, "under_conduction": 1.21}, "from the edges of amorphous Al₂O₃, eV": {"over_valence": 1.48, "under_conduction": 3.96}, "eV in a cell of twice the area": -0.69}}], "U = E(q+1) + E(q−1) − 2E(q), in eV, by q": {"0": {"HSE06": -4.46, "HISS": -4.45, "TASK": -4.4, "r²SCAN": -4.29}}, "charge_states": [{"charge": "+1", "formation_energy_eV": {"HSE06": -1.44, "HISS": -1.6, "r²SCAN": -1.12}, "in_HSE06": {"net_spin_moment_mu_B": 0, "atoms": [{"atom": "H263", "bonds_angstrom": {"O132": 0.977}, "iao_charge": 0.39}, {"atom": "In99", "bonds_angstrom": {"O105": 2.071, "O111": 2.15, "As89": 2.574, "As96": 2.79}, "bond_angles_degrees": [86.2, 96.8, 109.2, 109.7, 115.1, 138.6], "iao_charge": 0.88, "iao_charge_in_the_clean_stack": 0.95}, {"atom": "O184", "bonds_angstrom": {"Al202": 1.714, "Al207": 1.814, "Al143": 2.023}, "bond_angles_degrees": [87.9, 128.8, 132.6], "iao_charge": -0.91, "iao_charge_in_the_clean_stack": -0.9}, {"atom": "O132", "bonds_angstrom": {"H263": 0.977, "Al154": 1.779, "Al218": 1.949}, "bond_angles_degrees": [99.5, 111.3, 138.3], "iao_charge": -0.78, "iao_charge_in_the_clean_stack": -0.89}, {"atom": "Al152", "bonds_angstrom": {"O160": 1.742, "O189": 1.75, "O229": 1.767, "O131": 1.774}, "bond_angles_degrees": [88.7, 102.0, 105.7, 112.6, 119.6, 127.0], "iao_charge": 1.35, "iao_charge_in_the_clean_stack": 1.33}, {"atom": "Al244", "bonds_angstrom": {"O150": 1.751, "O160": 1.76, "O243": 1.768, "O205": 1.872}, "bond_angles_degrees": [86.9, 100.1, 114.5, 116.0, 116.5, 117.5], "iao_charge": 1.35, "iao_charge_in_the_clean_stack": 1.33}], "new_bonds_angstrom": {"O132–H263": 0.98, "Al143–O184": 2.02, "Al218–O228": 2.05, "Al218–O254": 2.02}, "broken_bonds_angstrom": {"In99–O184": 2.87, "O132–Al152": 3.05, "O132–Al244": 2.92}, "largest_move_of_a_host_atom_angstrom": {"within 5 Å": 0.76, "beyond": 0.4}, "included_correction_for_periodic_images_eV": 0.08, "near_atoms_angstrom": {"H263": [0.28, -2.13, 1.56], "O211": [-2.35, 0.85, -1.05], "O255": [0.79, -0.21, 2.64], "O173": [1.65, -1.58, -1.66], "O230": [0.65, 2.44, 1.5], "O149": [1.81, 2.13, -0.94], "O250": [2.93, 0.14, 0.86], "O189": [1.93, -2.16, 0.97], "O257": [-0.9, -2.82, -0.75], "Al138": [0.45, 3.06, -0.27], "Al174": [2.89, -1.21, -0.34], "O235": [0.13, 0.43, -3.21], "O224": [-2.71, -1.62, 0.82], "O132": [-0.46, -2.46, 2.11], "Al180": [-1.58, 0.95, -2.75], "Al222": [0.57, 1.49, 2.98], "Al196": [-3.39, -0.5, -0.39], "O217": [-1.24, 3.19, -0.68], "Al154": [-1.76, -3.13, 1.11], "Al218": [-0.26, -1.28, 3.65], "Al152": [2.01, -3.91, 1.05], "O229": [1.5, -4.38, -0.57], "O150": [-1.31, -4.92, 0.91], "Al143": [-4.39, -1.16, -3.14], "O160": [1.33, -4.93, 2.29], "Al207": [5.41, -1.37, -1.45], "O243": [-0.81, 4.85, 3.08], "Al244": [-0.37, -5.37, 2.31], "O205": [-0.9, -4.54, 3.9], "O131": [3.58, -4.7, 1.31], "O184": [-5.44, -2.65, -2.26], "O105": [-4.09, -1.95, -4.67], "Al202": [-4.98, -4.2, -1.67], "O111": [-4.81, -5.09, -3.16], "In99": [-5.02, -3.79, -4.86], "As96": [4.81, -2.43, -6.22], "As89": [-3.71, -5.25, -6.53]}}, "change of HSE06's formation energy in a cell of twice the area, eV": -0.04, "higher_forms_without_the_electronic_search": {"r²SCAN": [{"eV_higher": 0.76, "net_spin_moment_mu_B": 0, "new_bonds_angstrom": {"Al208–O239": 2.01, "O255–H263": 0.97}, "broken_bonds_angstrom": {"Al208–O255": 3.0}}, {"eV_higher": 0.81, "net_spin_moment_mu_B": 0, "new_bonds_angstrom": {"Al222–O228": 1.83, "O230–H263": 0.98}, "broken_bonds_angstrom": {"O165–Al213": 2.73, "Al222–O230": 2.85}}]}}, {"charge": "0", "formation_energy_eV": {"HSE06": 2.32, "HISS": 2.3, "r²SCAN": 2.21}, "in_HSE06": {"net_spin_moment_mu_B": 1, "atoms": [{"atom": "H263", "bonds_angstrom": {}, "iao_charge": 0.05}], "largest_move_of_a_host_atom_angstrom": {"within 5 Å": 0.03, "beyond": 0.01}, "hirshfeld_spins": {"H263": 0.75}, "hyperfine_couplings_MHz": [{"atom": "H263", "isotope": "H-1", "isotropic": 1437.7, "principal_values": [1436.0, 1438.3, 1438.9]}, {"atom": "O211", "isotope": "O-17", "isotropic": -12.4, "principal_values": [-19.9, -8.6, -8.6]}, {"atom": "O255", "isotope": "O-17", "isotropic": -9.5, "principal_values": [-15.9, -6.3, -6.2]}, {"atom": "O173", "isotope": "O-17", "isotropic": -4.6, "principal_values": [-8.4, -2.7, -2.6]}], "included_correction_for_periodic_images_eV": 0.0, "near_atoms_angstrom": {"H263": [0.0, 0.0, 0.0], "O255": [0.84, -0.28, 2.53], "O211": [-2.36, 0.8, -1.1], "O173": [1.67, -1.63, -1.69], "O230": [0.66, 2.38, 1.51], "O149": [1.83, 2.11, -0.95], "Al138": [0.46, 3.0, -0.26], "O250": [3.03, 0.13, 0.78], "O189": [2.08, -2.14, 0.95], "O257": [-0.97, -2.9, -0.9], "O235": [0.2, 0.43, -3.21], "O224": [-2.64, -1.73, 0.74], "Al180": [-1.49, 0.96, -2.74], "Al174": [2.97, -1.28, -0.39], "Al222": [0.56, 1.41, 2.99], "O217": [-1.21, 3.11, -0.71], "Al196": [-3.37, -0.58, -0.41]}}, "change of HSE06's formation energy in a cell of twice the area, eV": 0.0}, {"charge": "−1", "formation_energy_eV": {"HSE06": 1.62, "HISS": 1.74, "r²SCAN": 1.25}, "in_HSE06": {"net_spin_moment_mu_B": 0, "atoms": [{"atom": "H263", "bonds_angstrom": {"Al138": 1.587}, "iao_charge": -0.23}, {"atom": "O132", "bonds_angstrom": {"Al154": 1.751, "Al218": 1.755, "Al152": 2.007}, "bond_angles_degrees": [117.7, 119.9, 122.4], "iao_charge": -0.9, "iao_charge_in_the_clean_stack": -0.89}, {"atom": "Al244", "bonds_angstrom": {"O243": 1.748, "O150": 1.752, "O160": 1.76, "O139": 1.812}, "bond_angles_degrees": [93.5, 106.3, 110.6, 111.2, 113.4, 120.6], "iao_charge": 1.35, "iao_charge_in_the_clean_stack": 1.33}, {"atom": "Al138", "bonds_angstrom": {"H263": 1.587, "O149": 1.751, "O230": 1.801, "O217": 1.801}, "bond_angles_degrees": [102.4, 106.6, 107.5, 108.8, 113.2, 117.6], "iao_charge": 1.1, "iao_charge_in_the_clean_stack": 1.34}, {"atom": "O139", "bonds_angstrom": {"Al195": 1.762, "Al130": 1.793, "Al244": 1.812}, "bond_angles_degrees": [110.4, 115.9, 129.7], "iao_charge": -0.9, "iao_charge_in_the_clean_stack": -0.91}, {"atom": "O167", "bonds_angstrom": {"Al130": 1.79, "Al241": 1.831, "Al210": 1.852}, "bond_angles_degrees": [99.5, 108.4, 146.1], "iao_charge": -0.92, "iao_charge_in_the_clean_stack": -0.89}, {"atom": "O205", "bonds_angstrom": {"Al206": 1.788, "Al148": 1.83, "Al142": 1.831}, "bond_angles_degrees": [93.0, 98.1, 137.1], "iao_charge": -0.91, "iao_charge_in_the_clean_stack": -0.87}], "new_bonds_angstrom": {"Al138–H263": 1.59, "O139–Al244": 1.81, "Al220–O228": 2.06}, "broken_bonds_angstrom": {"O132–Al244": 3.05, "Al138–O139": 3.12, "Al138–O167": 3.13, "O205–Al244": 3.02}, "largest_move_of_a_host_atom_angstrom": {"within 5 Å": 1.11, "beyond": 0.99}, "included_correction_for_periodic_images_eV": 0.04, "near_atoms_angstrom": {"H263": [-0.23, 0.41, -0.13], "Al138": [0.3, 1.91, -0.15], "O255": [0.91, -0.24, 2.63], "O173": [1.69, -1.63, -1.68], "O230": [0.72, 2.33, 1.56], "O211": [-2.5, 0.83, -1.2], "O149": [1.84, 2.09, -0.96], "O250": [3.05, 0.17, 0.8], "O189": [2.16, -2.09, 1.0], "O217": [-1.06, 2.96, -0.69], "O224": [-2.6, -1.76, 0.72], "O257": [-0.96, -2.94, -0.89], "O235": [0.2, 0.41, -3.22], "Al174": [2.99, -1.26, -0.37], "Al180": [-1.5, 0.96, -2.75], "O132": [-0.1, -2.87, 1.77], "Al222": [0.57, 1.42, 3.06], "Al196": [-3.35, -0.59, -0.43], "Al218": [-0.06, -1.65, 3.03], "Al154": [-1.63, -3.3, 1.03], "Al152": [1.63, -3.74, 1.26], "Al195": [1.84, 3.67, 1.55], "Al241": [2.44, 3.42, -2.08], "Al210": [-1.01, 4.13, -2.22], "O167": [0.83, 4.3, -2.09], "O139": [0.89, 4.86, 0.66], "O150": [-1.34, -5.12, 0.82], "O160": [1.24, -5.01, 2.44], "O243": [-0.88, 4.86, 3.05], "Al130": [1.2, 5.61, -0.94], "O205": [-1.04, -4.31, 4.19], "Al244": [-0.13, 5.83, 1.8], "Al206": [0.08, -3.44, 5.28], "Al148": [-2.84, -4.62, 4.08], "Al142": [-0.68, 5.74, 4.76]}}, "change of HSE06's formation energy in a cell of twice the area, eV": 0.0, "higher_forms_without_the_electronic_search": {"r²SCAN": [{"eV_higher": 0.7, "net_spin_moment_mu_B": 0, "new_bonds_angstrom": {"Al138–H263": 1.85, "Al245–H263": 1.79}, "broken_bonds_angstrom": {"Al138–O167": 2.87}}, {"eV_higher": 0.77, "net_spin_moment_mu_B": 0, "new_bonds_angstrom": {"O146–Al245": 2.08, "Al166–H263": 1.87, "Al220–O228": 2.07}}, {"eV_higher": 0.81, "net_spin_moment_mu_B": 0, "new_bonds_angstrom": {"O146–Al245": 2.09, "Al166–H263": 1.93}}, {"eV_higher": 1.5, "net_spin_moment_mu_B": 0, "new_bonds_angstrom": {"Al177–H263": 1.63}}, {"eV_higher": 1.67, "net_spin_moment_mu_B": 0, "new_bonds_angstrom": {"Al152–H263": 1.9, "Al154–H263": 1.65, "Al170–H263": 1.76, "O191–Al244": 1.96, "Al218–O254": 2.0, "Al220–O228": 2.01}, "broken_bonds_angstrom": {"O132–Al152": 2.89, "Al154–O191": 3.0}}]}}], "agreement_of_the_functionals": {"formation_energies_of_one_sign": "3 of 3"}, "run_times": ["r²SCAN relaxation in our DFT code, 31 runs (262 to 263 atoms): 176 to 1,626 s each on 16 vCPUs (AMD EPYC, AMD EPYC 9755, Intel Xeon, Intel Xeon 6975P-C).", "search of the defect's forms with the learned potential PET-MAD, 2 runs (263 atoms): 321 to 429 s each on 16 vCPUs (AMD EPYC).", "r²SCAN single point with a search for lower states in our DFT code, 4 runs (262 to 263 atoms): 114 to 259 s each on 32 vCPUs (AMD EPYC, AMD EPYC 9755, Intel Xeon).", "r²SCAN rough single points on the proposed forms in our DFT code, 5 runs (263 atoms): 200 to 333 s each on 16 vCPUs (AMD EPYC 9755, Intel Xeon 6975P-C).", "relaxations with a learned potential, and not DFT, 6 runs (263 atoms): 5 to 22 s each on one shared H100.", "HSE06 relaxation in our DFT code, 4 runs (262 to 263 atoms): 307 to 591 s each on 32 vCPUs (AMD EPYC, Intel Xeon).", "HSE06 single point with a search for lower states in our DFT code (262 atoms): 55 s on one H200.", "HSE06 single point with a search for lower states in our DFT code, 3 runs (263 atoms): 54 to 67 s each on one H100.", "HISS single point with a search for lower states in our DFT code, 4 runs (262 to 263 atoms): 69 to 74 s each on one H100.", "TASK single point with a search for lower states in our DFT code, 3 runs (263 atoms): 15 to 19 s each on one H100.", "TASK single point with a search for lower states in our DFT code (262 atoms): 143 s on 32 vCPUs (AMD EPYC).", "HSE06 relaxation in our DFT code (524 atoms): 81 s on one H200.", "HSE06 relaxation in our DFT code, 3 runs (525 atoms): 64 to 109 s each on one H100."]}